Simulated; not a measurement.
{"material": "amorphous Ga₂₀Ge₁₆S₅₀Se₁₄", "nominal_atomic_percent": {"Ga": 20.0, "Ge": 16.0, "S": 50.0, "Se": 14.0}, "how_its_cells_were_made": "A learned potential (a NEP) cooled 6 melts of about 100 atoms (starting temperature 1200 K) at 0.7 K/ps, under 0.3 GPa, and another, PET-MAD, annealed them. VASP, in r²SCAN+rVV10 without spin, then relaxed each glass's atoms and volume at 0 K. The melts were cooled under a load, which was chosen to bring six trial glasses near their measured densities. So fast a quench leaves more disorder than a real glass has, and the composition may really crystallise or unmix.", "cell": "Number 6 of 6. One cell's values scatter about the glass's.", "atoms_in_the_cell": {"Ga": 20, "Ge": 16, "S": 50, "Se": 14}, "structure": {"method": "A learned potential's quench, last relaxed in r²SCAN+rVV10 by our DFT code.", "cubic_cell_side_angstrom": 13.647, "positions_angstrom": {"Ga": [[6.84, 8.69, 0.24], [1.75, 6.67, 12.41], [9.45, 3.14, 12.39], [13.19, 8.76, 12.92], [1.31, 1.68, 4.4], [11.91, 5.93, 0.15], [13.14, 13.47, 8.45], [3.0, 13.4, 12.14], [2.81, 8.22, 7.94], [6.14, 12.19, 10.65], [0.01, 7.37, 6.23], [8.22, 6.64, 3.3], [7.13, 1.92, 1.83], [7.19, 9.63, 8.23], [10.26, 3.53, 8.87], [11.2, 6.5, 7.87], [0.93, 3.67, 0.47], [9.7, 12.35, 6.59], [6.08, 12.77, 6.94], [11.05, 9.5, 7.68]], "Ge": [[2.41, 9.09, 4.23], [3.75, 5.28, 9.14], [13.49, 12.12, 11.51], [8.45, 5.29, 0.71], [12.43, 2.17, 11.64], [11.16, 11.91, 3.24], [7.93, 0.51, 9.71], [4.1, 2.33, 6.81], [5.8, 12.25, 0.85], [3.71, 1.39, 1.56], [9.95, 9.07, 1.47], [5.25, 9.64, 5.47], [12.82, 2.92, 6.63], [5.57, 7.86, 10.56], [6.67, 3.6, 4.6], [0.41, 11.93, 3.61]], "S": [[12.68, 4.32, 1.43], [1.42, 13.16, 5.11], [12.13, 0.13, 10.56], [4.2, 13.0, 2.26], [9.75, 5.2, 2.45], [11.99, 3.85, 10.31], [6.39, 11.48, 5.05], [7.51, 3.38, 13.64], [10.93, 1.74, 13.22], [3.76, 8.97, 9.83], [6.93, 5.77, 4.91], [8.99, 10.17, 6.89], [12.47, 10.52, 4.36], [1.58, 1.79, 2.02], [11.23, 8.16, 9.44], [6.5, 10.38, 1.75], [11.42, 7.89, 6.0], [0.61, 1.64, 7.81], [7.58, 8.74, 10.23], [9.63, 12.95, 4.43], [5.61, 11.25, 8.59], [4.16, 0.17, 6.5], [11.67, 11.86, 7.64], [6.77, 6.58, 1.43], [9.82, 5.47, 12.56], [12.76, 13.22, 2.35], [5.76, 5.72, 9.95], [6.2, 8.18, 6.81], [5.07, 8.02, 12.69], [4.5, 8.43, 3.75], [6.11, 3.28, 6.73], [10.23, 11.25, 1.34], [2.69, 13.5, 9.88], [2.77, 3.2, 5.27], [1.13, 12.63, 13.18], [0.6, 8.64, 7.99], [5.78, 0.7, 10.05], [13.04, 6.64, 11.96], [8.98, 8.68, 13.17], [1.76, 8.87, 13.01], [12.0, 8.03, 1.26], [9.02, 8.72, 3.45], [0.88, 2.49, 12.16], [7.42, 0.07, 0.56], [1.11, 7.31, 4.29], [1.95, 6.02, 10.19], [12.97, 2.75, 4.47], [1.88, 10.53, 2.62], [9.32, 5.38, 8.06], [8.1, 0.24, 7.39]], "Se": [[4.65, 11.53, 12.44], [5.13, 3.17, 2.52], [8.56, 12.23, 10.85], [13.34, 5.2, 7.53], [10.68, 2.08, 7.05], [3.45, 2.95, 9.05], [2.73, 5.21, 0.36], [1.24, 11.87, 9.47], [8.38, 2.81, 10.2], [8.35, 2.16, 3.85], [3.44, 6.17, 6.97], [3.01, 10.19, 6.34], [11.92, 10.47, 11.79], [4.1, 1.75, 12.93]]}}, "density": {"method": "The volume that VASP's r²SCAN+rVV10 gave after the learned potential's quench.", "known_error": "It was about 4% under the measured density in 32 chalcogenide glasses and films.", "g_per_cm3": 3.44}, "thermal_conductivity": {"method": "Calculated by the harmonic theory of Allen and Feldman, in r²SCAN+rVV10 without spin, by our plane-wave PAW DFT code. That relaxed the cell's atoms again at its volume, to 0.003 eV/Å, and found its force constants by perturbation theory, at 420 eV and Γ. They were interpolated to 4×4×4 wavevectors. The long-ranged forces of the Born charges are left out in this cell, where the filled and empty levels at that k-point, which may be a defect's, lie within 0.5 eV, and the levels there are smeared by 0.05 eV. A mode's diffusivity sums its couplings to the others by the heat flux, and we gave that sum's delta function a Gaussian's standard deviation of 0.56 meV, which is four spacings of the lower half of the modes. The modes have Bose–Einstein statistics, and the structure is frozen at every temperature. Anharmonicity, the long free paths of sound waves, any electrons' heat and a film's interfaces are left out.", "known_error": "It usually reads low, and it failed its check on changes. For about 35 chalcogenide glasses and films at room temperature, it gave a median of about 0.75 of the measured value, and 0.6 to 1.15 for eight in ten. Most bulk selenides read about 0.7, as did Ge₂Sb₂Te₅, the best-measured film, while one laboratory's films and two Te-rich glasses mostly read high. It followed the changes among bulk Ge–Ga–Se glasses, but among like tellurides it did worse than assuming none. Other temperatures are unchecked, and many such glasses soften or crystallise below 600 K.", "at_300_k_w_per_m_k": 0.229, "along_x_y_and_z_at_300_k_w_per_m_k": [0.237, 0.268, 0.182], "by_temperature_w_per_m_k": {"100 K": 0.189, "150 K": 0.209, "200 K": 0.219, "250 K": 0.225, "300 K": 0.229, "400 K": 0.233, "500 K": 0.235, "600 K": 0.236}}, "run_times": ["r²SCAN+rVV10 relaxation, perturbation theory and Allen–Feldman sums in our DFT code (100 atoms): 1,287 s on 16 vCPUs (AMD EPYC)."]}